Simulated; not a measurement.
{"formula": "Ni2TiIn", "space_group": "P4/mmm", "property": "plasma frequency and Fermi velocity", "method": {"name": "r²SCAN", "program": "The DFT code and BoltzTraP2 26.3.1", "known_error": "In our tests on 28 metals, its plasma frequencies missed the measured ones by 13% in the median and were mostly too high, most of all in the magnets Fe and FeSn, at 1.7 and 2.6 times the measured."}, "notes": ["BoltzTraP2 interpolated the bands from 324 irreducible k-points. The sums over the Fermi surface are at 300 K, without spin–orbit coupling. The plasma frequency is Drude's, unscreened. All electrons are taken to have one mean free path λ, which isn't calculated. Correlations that make electrons heavier are left out."], "caution": "The crystal's structure or ground state is in some doubt; see the notes after the results.", "structure": {"cell": {"a": 3.071, "c": 6.068}, "sites": [["Ni", "2g", 0, 0, 0.2124], ["Ti", "1c", 0.5, 0.5, 0], ["In", "1d", 0.5, 0.5, 0.5]], "relaxed_in": "r²SCAN", "starting_structure": "a calculated one from the Open Quantum Materials Database"}, "values": {"plasma_frequency_eV": 4.04, "rms_fermi_velocity_1e5_m_per_s": 4.3, "resistivity_times_mean_free_path_1e-16_ohm_m2": 14.5, "lowest_plasma_frequency_eV": 3.0, "highest_plasma_frequency_eV": 4.47, "resistivity_times_mean_free_path_along_best_axis_1e-16_ohm_m2": 12.1, "resistivity_times_mean_free_path_along_worst_axis_1e-16_ohm_m2": 24.1}, "ground_state": {"method": "r²SCAN", "program": "dft", "energy_above_hull_meV_per_atom": 40, "magnetic_order": "none"}, "notes_on_the_results": {"notes": ["The plasma frequency is 4.47 eV in the ab plane and 3.00 along c, with a root mean square of 4.04. On their own k-mesh, these sums have 0.48 states per eV and atom at the Fermi level.", "The resistivity times λ is 12.1 × 10⁻¹⁶ Ω m² in the ab plane and 24.1 along c, with a harmonic mean of 14.5.", "The remaining notes are on the crystal's structure and ground state.", "Another structure of this formula, one from the Materials Project in space group Fm-3m, lies 19 meV per atom below the crystal."]}, "run_times": {"this_property": ["r²SCAN single point with band energies, 3 runs (4 atoms, 810 k-points): from 12 s (bands at 126 k-points) to 13 s (bands at 324 k-points) on 4 vCPUs (AMD EPYC), summing to 37 s.", "BoltzTraP2, band interpolation and Boltzmann transport, 2 runs (4 atoms, 3 bands): 7 s (126 irreducible k-points) and 7 s (324 irreducible k-points) on 4 vCPUs (Intel Xeon).", "Together these used 3.4 vCPU-minutes."]}}